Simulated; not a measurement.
{"formula": "Cu2HgGeTe2Se2", "space_group": "C2", "property": "point defect", "of": {"defect": "F on Te's site"}, "method": {"name": "HSE06 supercell at one k-point, with the atoms held where r²SCAN+rVV10 left them after a search in PBEsol, and corrected for its size", "program": "VASP 6.6.1, with our DFT code for the band gap and the permittivities, and pydefect 0.10.1 for the correction", "known_error": "Twenty donors' levels were 0.13 eV from measured ones on average, but the eight deeper than 0.1 eV were 0.3 off and the worst 1.2; those tests had no host whose gap r²SCAN closes."}, "notes": ["Charges from +1 to −1 were calculated, in a supercell of 48 atoms whose images lie 11.1 Å apart. There, at one mean-value k-point, away from Γ, VASP relaxed twelve defect structures with PBEsol, and then, with r²SCAN+rVV10, the best at each charge that the defect held. A relaxation stops, often at its first step in the second functional, once it is predicted to gain under 4 meV more in the first or 8 meV in the second, and that gain is counted. One that runs out of steps may have up to 50 meV left. The size correction (after Kumagai and Oba) uses a static permittivity of 16.2 to 19.0 by axis, from our DFT code's perturbation theory with r²SCAN. That functional gives this crystal next to no gap, so the permittivity is a rough one, from a coarse k-mesh that avoids the points of high symmetry.", "A shallow level's depth isn't the hybrid's own, since the model takes its mass and permittivity from the study in r²SCAN.", "The remaining notes are on the crystal's structure and ground state.", "r²SCAN+rVV10 puts Cu's and Ag's filled d levels too high, so such a compound's gap is typically 0.6 to 1.1 eV too narrow, and can close."], "caution": "Some of these results are doubtful; see the notes after them.", "structure": {"cell": {"a": 12.838, "b": 5.965, "c": 5.95, "beta": 116.75}, "sites": [["Cu", "4c", 0.2498, 0, 0.2773], ["Hg", "2a", 0, 0.5035, 0], ["Ge", "2b", 0, 0.0315, 0.5], ["Te", "4c", 0.1416, 0.7773, 0.8699], ["Se", "4c", 0.134, 0.2424, 0.3976]], "relaxed_in": "r²SCAN+rVV10", "starting_structure": "a calculated one from the Open Quantum Materials Database"}, "values": {"host_band_gap_eV": 0.42, "stable_charges": [1, 0], "transition_levels": [{"charges": "+1/0", "above_valence_band_eV": 0.42, "below_conduction_band_eV": 0.0, "kind": "shallow donor"}]}, "ground_state": {"method": "r²SCAN+rVV10", "program": "our DFT code", "energy_above_hull_meV_per_atom": 20, "magnetic_order": "none"}, "notes_on_the_results": {"notes": ["VASP then ran HSE06 on three of the defect's structures and on the perfect cell, with the atoms held. Those are the states that were stable in r²SCAN or might become so, and the hybrid hasn't tested any other charge. The valence-band top is the perfect cell's highest level, moved by r²SCAN's step from its k-point to the true top, and the gap of 0.4 eV is HSE06's by our DFT code. Spin–orbit coupling is left out, and may narrow that gap by up to a few tenths of an eV.", "As the Fermi level rises through the gap, the defect's charge goes from +1 to 0. (+1/0) is shallow: no deeper state of its electron was found, and a hydrogen-like model with a calculated band mass of 0.095 free-electron masses binds it by under 0.01 eV. No negative state was found to be stable in the gap (though the crossing (+1/−1) lies only 0.38 eV inside the conduction band).", "Counting from the valence-band top, the study from r²SCAN+rVV10's energies, in the same gap, has (+1/0) shallow, under 0.01 eV from the conduction-band bottom by a hydrogen-like model.", "At a charge of +1, it has 1 Ge at 1.78 Å, where Te had 2 Cu at 2.56 Å, 1 Ge at 2.62 Å and 1 Hg at 2.80 Å (of which 2 Cu are now 3.53 to 3.56 Å away and 1 Hg is now 3.49 Å away), and lies 0.9 Å off the site.", "In HSE06 some of the charge is in a band at a charge of 0, so that state is left out.", "These further numbers aren't settled. A state at a charge of 0 isn't counted, since some of the charge is in a band. If it is counted, then by HSE06's own states, at +1, 0 and −1, (+1/0) lies 0.72 eV inside the conduction band. The energy of so spread an electron depends on the cell. At its one k-point, the perfect crystal's lowest empty level lies 0.93 eV above the conduction-band bottom, and the electron gains up to 0.11 eV by exchange with itself.", "With so narrow a gap in r²SCAN the bands are far from parabolic, so the band mass is rough, and so is a shallow level's depth. Only the nearest neighbours are listed, so longer bonds may be left out.", "In r²SCAN+rVV10 the crystal's bands meet or nearly do, so its step to the valence-band top is rough."]}, "run_times": {"this_property": ["Our DFT code, r²SCAN single point (8 atoms, 48 k-points): 11 s on 4 vCPUs (AMD EPYC).", "Our DFT code, r²SCAN single point (8 atoms, 432 k-points): 17 s on 16 vCPUs (AMD EPYC).", "Our DFT code, r²SCAN single point with band energies (8 atoms, 216 k-points, bands at 282 k-points): 35 s on 16 vCPUs (AMD EPYC).", "Our DFT code, r²SCAN single point with band energies, 3 runs (8 atoms): from 13 s (5×5×5 k-mesh, bands at 4 k-points) to 29 s (216 k-points, bands at 15 k-points) on 4 vCPUs (AMD EPYC), summing to 69 s.", "Our DFT code, HSE06 single point with band energies, 2 runs (8 atoms, 75 k-points): 2.3 min (bands at 2 k-points) and 2.4 min (bands at 5 k-points) on 16 vCPUs (AMD EPYC).", "Our DFT code, HSE06 single point (8 atoms, 75 k-points): 1.8 min on 16 vCPUs (AMD EPYC).", "Our DFT code, r²SCAN DFPT permittivity and Born charges with their ground state (8 atoms, 42 k-points): 3.1 min on 16 vCPUs (AMD EPYC).", "Our DFT code, r²SCAN DFPT Γ-point phonons with their ground state (8 atoms, 42 k-points): 14 min on 16 vCPUs (AMD EPYC).", "pydefect, finite-size charge corrections, 12 runs: 2 to 4 s each on 4 vCPUs, summing to 33 s.", "Its runs, timed or not, include those on the perfect crystal, and the semilocal search for the defect's structures."]}}